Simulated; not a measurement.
{"formula": "KTl2WCl8", "space_group": "P2/m", "property": "relaxed structure and formation energy", "method": {"name": "r²SCAN+U+rVV10 (U = 3 eV on W)", "program": "dft", "known_error": "On oxides and halides with a U in our tests, it missed measured formation enthalpies by 0.03 eV per atom and volumes by 2% on average. Its competing phases and elements may have used any of our builds. Put on one zero, their energies agreed within 0.13 meV per atom in nine of ten, but about one magnetic run in fifty ended in another state."}, "notes": ["A learned potential took the relaxation's first steps, and DFT finished it. No distortion of lower symmetry was looked for, except any that an order of spins or orbitals brings, so the crystal may be unstable against one.", "The values with spin–orbit coupling rest on a further run, with no atom moved and the spins started along c. All the others leave it out.", "The hull is built from a list of measured and predicted phases of these elements, in the same method. Most of those were relaxed by a learned potential and then loosely by DFT, which in a few left the potential's cell as it was.", "The energies of the metals with a U, and of O₂, F₂ and Cl₂, each have a shift that is fitted to measured formation enthalpies.", "A label such as Cl1 counts that element's sites, in the structure's order.", "The formation energy is relative to bcc K, hcp Tl, W's fitted energy and Cl₂'s fitted energy.", "Our list of phases has no other structure of this formula, so none was compared.", "Its gap is called direct or indirect in the zone of the magnetic cell, which is twice as large as the crystal's primitive cell and folds its bands.", "The formation energy isn't corrected for spin–orbit coupling.", "The magnetic orders were compared without spin–orbit coupling, which is strong on W, and can change which is lowest.", "r²SCAN+U+rVV10 can choose the wrong magnetic order, or give one to a crystal that really has none."], "caution": "Some of these results are doubtful; see the notes after them.", "values": {"formation_energy_eV_per_atom": -1.206, "energy_above_hull_meV_per_atom": 99, "band_gap_eV": 0.78, "gap_is_direct": false, "least_direct_gap_eV": 0.83, "density_g_per_cm3": 4.22, "volume_Å3_per_atom": 30.04, "magnetic_order": "antiferromagnetic", "kind_of_order_is_decided_in_this_method": true, "net_moment_μB_per_formula_unit": 0.0, "band_gap_with_spin_orbit_eV": 0.76, "dimensions_of_bonding": 3, "is_polar": false, "nearest_neighbours_Å": {"W–Cl": 2.29, "Tl–Cl": 2.87, "K–Cl": 3.13}, "neighbours": {"K": "8 Cl (2 at 3.13, 4 at 3.26 and 2 at 3.70 Å)", "Tl": "6 Cl (2 at 2.87, 2 at 3.26 and 2 at 3.27 Å, the nearest two 84° apart)", "W": "6 Cl (2 at 2.29 and 4 at 2.38 Å) [WCl₆ octahedron]", "Cl1": "2 Tl at 2.87 Å and 2 K at 3.13 and 3.70 Å", "Cl2": "1 W at 2.29 Å and 2 Tl at 3.26 Å", "Cl3": "1 W at 2.38 Å, 1 K at 3.26 Å and 1 Tl at 3.27 Å"}, "lowest_mixture_of_other_formulas": [{"formula": "Tl2WCl6", "space_group": "Fm-3m", "share_of_atoms": 0.562, "formation_energy_eV_per_atom": -1.171, "structure_is_from": "the Materials Project"}, {"formula": "KTlCl4", "space_group": "I4_1/a", "share_of_atoms": 0.25, "formation_energy_eV_per_atom": -1.349, "structure_is_from": "the Materials Project"}, {"formula": "K2WCl6", "space_group": "Fm-3m", "share_of_atoms": 0.188, "formation_energy_eV_per_atom": -1.645, "structure_is_from": "the Materials Project"}], "energy_above_that_mixture_meV_per_atom": 99}, "structure": {"cell": {"a": 5.759, "b": 8.989, "c": 7.638, "beta": 114.24}, "sites": [["K", "1a", 0, 0, 0], ["Tl", "2k", 0, 0.2372, 0.5], ["W", "1b", 0, 0.5, 0], ["Cl", "2m", 0.2981, 0, 0.7376], ["Cl", "2n", 0.2326, 0.5, 0.8185], ["Cl", "4o", 0.2636, 0.3117, 0.2044]], "relaxed_in": "r²SCAN+U+rVV10 (U = 3 eV on W)", "before_relaxation": {"source": "a calculated one from the Alexandria database", "space_group": "P2/m", "cell": {"a": 6.209, "b": 9.077, "c": 8.023, "beta": 110.94}, "sites": [["K", "1a", 0, 0, 0], ["Tl", "2k", 0, 0.2385, 0.5], ["W", "1b", 0, 0.5, 0], ["Cl", "2m", 0.2513, 0, 0.7271], ["Cl", "2n", 0.2336, 0.5, 0.8302], ["Cl", "4o", 0.2333, 0.3157, 0.1891]]}}, "notes_on_the_results": {"notes": ["Through its 6 Cl, Tl shares edges with 2 Tl and 2 W. Through its 6 Cl, W shares edges with 4 Tl. That count leaves out K.", "The crystal's strongest bonds, judged by their lengths, formed layers before its relaxation, and now form a three-dimensional network. A bond that joins them, K–Cl, has shortened from 4.37 to 3.70 Å.", "Occupations of the d shells' natural orbitals, out of 1 for each spin, with U = 3 eV on W: W, majority 0.98, 0.45, 0.41, 0.40, 0.38 and minority 0.42, 0.40, 0.27 × 2, 0.18.", "The electrons with a U may settle in several states, and this is the lowest that a search found in this cell.", "The gap in r²SCAN+U+rVV10 may be too narrow, but a U on Mo or W can also open a gap in a crystal that is really a metal."]}, "run_times": {"relaxation_and_ground_state": ["The learned potential PET-MAD, first guess at the structure, which DFT may not use (12 atoms): 12 s on 4 vCPUs (Intel Xeon).", "r²SCAN+U+rVV10 single point, 4 runs (12 atoms): from 12 s (40 k-points, light settings) to 15 s (40 k-points, spin-polarised, light settings) on 4 vCPUs, summing to 55 s.", "r²SCAN+U+rVV10 single point, 19 runs (spin-polarised): from 7 s (12 atoms, 48 k-points, light settings) to 22 s (12 atoms, 160 k-points) on 16 vCPUs (Intel Xeon), summing to 3.6 min.", "r²SCAN+U+rVV10 search for the lowest filling of the orbitals, 2 runs (spin-polarised, light settings): 47 s (24 atoms, 4 k-points) and 2.3 min (12 atoms, 6 k-points) on 4 vCPUs (AMD EPYC).", "r²SCAN+U+rVV10 relaxation, 5 runs (spin-polarised): from 18 s (12 atoms, 120 k-points, 2 steps) to 45 s (12 atoms, 24 k-points, 10 steps) on 16 vCPUs (Intel Xeon), summing to 2.4 min.", "r²SCAN+U+rVV10 single point with band energies, 4 runs (24 atoms, spin-polarised): from 19 s (24 k-points, bands at 10 k-points) to 71 s (60 k-points, bands at 75 k-points) on 16 vCPUs (Intel Xeon), summing to 2.5 min.", "r²SCAN+U+rVV10+SOC single point with band energies (24 atoms, 24 k-points, bands at 10 k-points): 55 s on 16 vCPUs (Intel Xeon).", "Together these used 2.8 vCPU-hours."]}}